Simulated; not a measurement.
{"formula": "FeAs2O4", "space_group": "P4_2/mbc", "property": "Bader charges", "method": {"name": "r²SCAN+U (U = 2.5 eV on Fe), with Bader's analysis of the density", "program": "our DFT code", "known_error": "In our tests on over 100 crystals, our DFT code's and VASP's mean charges of an element differed by 0.01 e in the median, and by about 0.3 e at most, in perchlorates, where our DFT code's match a calculation with all the electrons."}, "notes": ["Sites are numbered by element in the order of the structure's list, and are given only where an element's atoms differ by 0.05 e or more.", "A Bader charge is not an oxidation state: in a salt it's usually smaller, and in an alloy it also counts how the atoms share the space.", "Our own script averages the atoms' charges, and gives any maximum of the density on a bond between two like atoms of a non-metal or metalloid to those atoms.", "The remaining notes are on the crystal's structure and ground state.", "In our tests on oxides, the gap in r²SCAN with a U missed measured ones by 0.5 eV on average, and was about as often too wide as too narrow.", "r²SCAN+U can choose the wrong magnetic order, or give one to a crystal that really has none."], "values": {"mean_charges_e": {"Fe": 1.5, "As": 1.78, "O": -1.27}, "charges_of_unlike_sites_e": {"O1": -1.24, "O2": -1.3}, "mean_basin_volumes_Å3": {"Fe": 9.2, "As": 19.5, "O": 13.5}}, "structure": {"cell": {"a": 8.525, "c": 5.625}, "sites": [["Fe", "4d", 0, 0.5, 0.25], ["As", "8h", 0.1735, 0.1888, 0], ["O", "8g", 0.1845, 0.6845, 0.25], ["O", "8h", 0.1407, 0.3899, 0]], "relaxed_in": "r²SCAN+U (U = 2.5 eV on Fe)", "starting_structure": "a calculated one from the Alexandria database"}, "ground_state": {"method": "r²SCAN+U", "program": "our DFT code", "energy_above_hull_meV_per_atom": 0, "magnetic_order": "antiferromagnetic"}, "run_times": {"this_property": ["Our DFT code, r²SCAN+U single point with Bader charges (28 atoms, 90 k-points, spin-polarised): 58 s on 16 vCPUs (AMD EPYC)."]}}